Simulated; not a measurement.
{"series": "Ti on Ga's site in different crystals", "what_changes": "the host, in order of its band gap", "about": "These values are gathered from the members' own records, and the series may have further members that aren't given here. A pair of members is compared in the methods that have both. The methods disagree on it if two put it in opposite orders, each by more than any stated margin, and it's otherwise too close to tell if one is within that margin. Signs are counted likewise. A percentage is null where the mean size is within the margin. Agreement between methods doesn't show that they're right.", "quantities": [{"quantity": "the donor level, at which it stops being positive, in eV below the conduction-band bottom", "methods_and_checks": ["Each member is one guest atom in a supercell at one k-point, corrected for the cell's size, and usually by a larger cell in r²SCAN, which in narrow gaps has four. With VASP its structures were searched for in PBEsol and relaxed in r²SCAN, with rVV10 where that is named. The hybrids HSE06 and DD-RSH-CAM, in our DFT code, start mainly from those and from each other's, and r²SCAN's levels are set against HSE06's band edges, so the three aren't independent. Spin–orbit coupling is left out. Where an element has several sites, members may be on different ones. A value that isn't settled is left out, and the members' own records have further doubts. On 104 measured levels r²SCAN was 14% of the gap off on average, which passed our mark. It missed on 3d metals on a site and in Ge. On 105 measured levels HSE06 was 13% of the gap off on average, which passed our mark. It missed on 3d metals on a site, on interstitials and in Ge. On 98 measured levels DD-RSH-CAM was 16% of the gap off on average, which passed our mark. It missed on 3d metals on a site, on interstitials, in Ge, on single acceptors, on interstitial hydrogen and on 3d metals. The tests of the method as it's run here weren't blind: the calculation, and our rules for which values count, were refined after results on those cases had been seen, though nothing was fitted to them. In earlier blind tests against measurement, all three passed our mark on hydrogen and missed it on single donors, and r²SCAN passed it on 3d metals and missed it on single acceptors. A level in the gap is never negative, so the tally of signs says nothing here."], "members": [{"member": "GaSb (F-43m)", "note": "None was found in HSE06 and DD-RSH-CAM.", "r²SCAN+rVV10": 0.72}, {"member": "GaAlSb2 (P-4m2)", "note": "None was found in HSE06 and DD-RSH-CAM.", "r²SCAN+rVV10": 0.8}, {"member": "GaAs (F-43m)", "r²SCAN": 0.8, "HSE06": 1.09, "DD-RSH-CAM": 1.42}, {"member": "Ga7AlAs8 (F-43m)", "r²SCAN": 0.89, "HSE06": 1.16, "DD-RSH-CAM": 1.5}, {"member": "Ga3AlAs4 (P-43m)", "r²SCAN": 1.03, "HSE06": 1.32, "DD-RSH-CAM": 1.67}, {"member": "GaAlAs2 (P-4m2)", "r²SCAN": 1.1, "HSE06": 1.39, "DD-RSH-CAM": 1.69}, {"member": "ZnInGaO4 (R3m)", "note": "A hydrogen-like model gives it in r²SCAN and HSE06.", "r²SCAN": 0.03, "HSE06": 0.03, "DD-RSH-CAM": 0.12}, {"member": "GaP (F-43m)", "r²SCAN": 1.43, "HSE06": 1.69, "DD-RSH-CAM": 1.78}, {"member": "Ga3AlP4 (P-43m)", "r²SCAN": 1.36, "HSE06": 1.63, "DD-RSH-CAM": 1.77}, {"member": "GaN (P6_3mc)", "note": "It rests on a trapped carrier's orbital in r²SCAN.", "r²SCAN": 0.29, "HSE06": 0.22, "DD-RSH-CAM": 0.37}, {"member": "Ga2O3 (C2/m)", "note": "It isn't settled in r²SCAN.", "HSE06": 0.7, "DD-RSH-CAM": 1.49}, {"member": "Ga2O3 (R-3c)", "note": "It isn't settled in r²SCAN.", "HSE06": 0.7, "DD-RSH-CAM": 1.37}, {"member": "GaAl7N8 (Cm)", "r²SCAN": 1.38, "HSE06": 1.71, "DD-RSH-CAM": 2.11}], "agreement": {"margin": 0.05, "all methods": {"on_each_member's_sign": {"agree": 10, "disagree": 0, "too_close_to_tell": 1}, "on_each_pair's_order": {"agree": 47, "disagree": 1, "too_close_to_tell": 7}}, "DD-RSH-CAM against HSE06": {"on_each_member's_sign": {"agree": 10, "disagree": 0, "too_close_to_tell": 1}, "on_each_pair's_order": {"agree": 48, "disagree": 1, "too_close_to_tell": 6}, "mean_difference": 0.332, "mean_absolute_difference_as_percent_of_the_mean_size": 31.4, "mean_absolute_difference_in_changes_between_members_as_percent_of_their_mean_size": 37.7}, "r²SCAN against HSE06": {"on_each_member's_sign": {"agree": 8, "disagree": 0, "too_close_to_tell": 1}, "on_each_pair's_order": {"agree": 34, "disagree": 0, "too_close_to_tell": 2}, "mean_difference": -0.214, "mean_absolute_difference_as_percent_of_the_mean_size": 20.2, "mean_absolute_difference_in_changes_between_members_as_percent_of_their_mean_size": 20.5}}}, {"quantity": "the acceptor level, at which it turns negative, in eV above the valence-band top", "methods_and_checks": ["Each member is one guest atom in a supercell at one k-point, corrected for the cell's size, and usually by a larger cell in r²SCAN, which in narrow gaps has four. With VASP its structures were searched for in PBEsol and relaxed in r²SCAN, with rVV10 where that is named. The hybrids HSE06 and DD-RSH-CAM, in our DFT code, start mainly from those and from each other's, and r²SCAN's levels are set against HSE06's band edges, so the three aren't independent. Spin–orbit coupling is left out. Where an element has several sites, members may be on different ones. A value that isn't settled is left out, and the members' own records have further doubts. On 104 measured levels r²SCAN was 14% of the gap off on average, which passed our mark. It missed on 3d metals on a site and in Ge. On 105 measured levels HSE06 was 13% of the gap off on average, which passed our mark. It missed on 3d metals on a site, on interstitials and in Ge. On 98 measured levels DD-RSH-CAM was 16% of the gap off on average, which passed our mark. It missed on 3d metals on a site, on interstitials, in Ge, on single acceptors, on interstitial hydrogen and on 3d metals. The tests of the method as it's run here weren't blind: the calculation, and our rules for which values count, were refined after results on those cases had been seen, though nothing was fitted to them. In earlier blind tests against measurement, all three passed our mark on hydrogen and missed it on single donors, and r²SCAN passed it on 3d metals and missed it on single acceptors. A level in the gap is never negative, so the tally of signs says nothing here."], "members": [{"member": "GaSb (F-43m)", "r²SCAN+rVV10": 0.59, "HSE06": 0.52, "DD-RSH-CAM": 0.45}, {"member": "GaAlSb2 (P-4m2)", "r²SCAN+rVV10": 0.85, "HSE06": 0.71, "DD-RSH-CAM": 0.59}, {"member": "GaAs (F-43m)", "r²SCAN": 1.18, "HSE06": 1.2, "DD-RSH-CAM": 1.19}, {"member": "Ga7AlAs8 (F-43m)", "r²SCAN": 1.27, "HSE06": 1.27, "DD-RSH-CAM": 1.24}, {"member": "Ga3AlAs4 (P-43m)", "r²SCAN": 1.36, "HSE06": 1.32, "DD-RSH-CAM": 1.28}, {"member": "GaAlAs2 (P-4m2)", "r²SCAN": 1.5, "HSE06": 1.44, "DD-RSH-CAM": 1.4}, {"member": "ZnInGaO4 (R3m)", "note": "None is counted, though there may be one, in each method."}, {"member": "GaP (F-43m)", "r²SCAN": 1.55, "HSE06": 1.57, "DD-RSH-CAM": 1.62}, {"member": "Ga3AlP4 (P-43m)", "r²SCAN": 1.75, "HSE06": 1.72, "DD-RSH-CAM": 1.75}, {"member": "GaN (P6_3mc)", "note": "None is counted, though there may be one, in each method."}, {"member": "Ga2O3 (C2/m)", "note": "None is counted, though there may be one, in each method."}, {"member": "Ga2O3 (R-3c)", "note": "None is counted, though there may be one, in each method."}, {"member": "GaAl7N8 (Cm)", "r²SCAN": 4.98, "HSE06": 4.91, "DD-RSH-CAM": 5.45}], "agreement": {"margin": 0.05, "all methods": {"on_each_member's_sign": {"agree": 9, "disagree": 0}, "on_each_pair's_order": {"agree": 33, "disagree": 0, "too_close_to_tell": 3}}, "DD-RSH-CAM against HSE06": {"on_each_member's_sign": {"agree": 9, "disagree": 0}, "on_each_pair's_order": {"agree": 34, "disagree": 0, "too_close_to_tell": 2}, "mean_difference": 0.0344, "mean_absolute_difference_as_percent_of_the_mean_size": 6.3, "mean_absolute_difference_in_changes_between_members_as_percent_of_their_mean_size": 14.7}, "r²SCAN against HSE06": {"on_each_member's_sign": {"agree": 7, "disagree": 0}, "on_each_pair's_order": {"agree": 19, "disagree": 0, "too_close_to_tell": 2}, "mean_difference": 0.0229, "mean_absolute_difference_as_percent_of_the_mean_size": 1.8, "mean_absolute_difference_in_changes_between_members_as_percent_of_their_mean_size": 3.8}, "r²SCAN+rVV10 against HSE06": {"on_each_member's_sign": {"agree": 2, "disagree": 0}, "on_each_pair's_order": {"agree": 1, "disagree": 0}, "mean_difference": 0.105, "mean_absolute_difference_as_percent_of_the_mean_size": 17.1, "mean_absolute_difference_in_changes_between_members_as_percent_of_their_mean_size": 36.8}}}, {"quantity": "formation energy from the elements at 0 K, with the Fermi level in mid-gap, in eV", "methods_and_checks": ["The guest comes from its element at 0 K, and any atom that it replaces returns to its own, so no compound limits their chemical potentials. The Fermi level is in the middle of HSE06's gap, and each method has its own lowest charge there. The elements have r²SCAN's structures and magnetic orders in each method, but for weak moments and moves worth under 0.05 eV, and any change that r²SCAN found in a larger supercell is added in each. Unless it's noted otherwise, the r²SCAN and rev-vdW-DF2 values are VASP's, shifted by our DFT code's difference from it on single points in r²SCAN. The HSE06 value comes from the same code and supercells as its levels, with no dispersion forces. The rev-vdW-DF2 value comes from single points in VASP on r²SCAN's structures and spins, at each charge within 0.5 eV of the lowest in r²SCAN. HSE06's and rev-vdW-DF2's formation energies haven't been checked against measurements."], "members": [{"member": "GaSb (F-43m)", "note": "HSE06's value rests on elemental Ti, and a hybrid is poorly suited to a metal with partly filled d bands.", "r²SCAN+rVV10": 0.98, "HSE06": 0.85, "rev-vdW-DF2": 1.21}, {"member": "GaAlSb2 (P-4m2)", "note": "HSE06's value rests on elemental Ti, and a hybrid is poorly suited to a metal with partly filled d bands.", "r²SCAN+rVV10": 0.89, "HSE06": 0.75, "rev-vdW-DF2": 1.12}, {"member": "GaAs (F-43m)", "note": "The charge in mid-gap is 0 in r²SCAN, 0 in HSE06, +1 in rev-vdW-DF2. HSE06's value rests on elemental Ti, and a hybrid is poorly suited to a metal with partly filled d bands.", "r²SCAN": 0.49, "HSE06": 0.35, "rev-vdW-DF2": 0.72}, {"member": "Ga7AlAs8 (F-43m)", "note": "The charge in mid-gap is 0 in r²SCAN, 0 in HSE06, +1 in rev-vdW-DF2. HSE06's value rests on elemental Ti, and a hybrid is poorly suited to a metal with partly filled d bands.", "r²SCAN": 0.46, "HSE06": 0.33, "rev-vdW-DF2": 0.69}, {"member": "Ga3AlAs4 (P-43m)", "note": "HSE06's value rests on elemental Ti, and a hybrid is poorly suited to a metal with partly filled d bands.", "r²SCAN": 0.43, "HSE06": 0.28, "rev-vdW-DF2": 0.74}, {"member": "GaAlAs2 (P-4m2)", "note": "HSE06's value rests on elemental Ti, and a hybrid is poorly suited to a metal with partly filled d bands.", "r²SCAN": 0.43, "HSE06": 0.29, "rev-vdW-DF2": 0.69}, {"member": "ZnInGaO4 (R3m)", "note": "HSE06's value rests on elemental Ti, and a hybrid is poorly suited to a metal with partly filled d bands.", "r²SCAN": -4.28, "HSE06": -4.34, "rev-vdW-DF2": -4.18}, {"member": "GaP (F-43m)", "note": "HSE06's value rests on elemental Ti, and a hybrid is poorly suited to a metal with partly filled d bands.", "r²SCAN": 0.42, "HSE06": 0.26, "rev-vdW-DF2": 0.62}, {"member": "Ga3AlP4 (P-43m)", "note": "HSE06's value rests on elemental Ti, and a hybrid is poorly suited to a metal with partly filled d bands.", "r²SCAN": 0.45, "HSE06": 0.26, "rev-vdW-DF2": 0.68}, {"member": "GaN (P6_3mc)", "note": "HSE06's value rests on elemental Ti, and a hybrid is poorly suited to a metal with partly filled d bands.", "r²SCAN": -2.18, "HSE06": -2.22, "rev-vdW-DF2": -2.02}, {"member": "Ga2O3 (C2/m)", "note": "HSE06's value rests on elemental Ti, and a hybrid is poorly suited to a metal with partly filled d bands.", "r²SCAN": -4.14, "HSE06": -4.22, "rev-vdW-DF2": -4.02}, {"member": "Ga2O3 (R-3c)", "note": "HSE06's value rests on elemental Ti, and a hybrid is poorly suited to a metal with partly filled d bands.", "r²SCAN": -4.16, "HSE06": -4.22, "rev-vdW-DF2": -4.05}, {"member": "GaAl7N8 (Cm)", "note": "HSE06's value rests on elemental Ti, and a hybrid is poorly suited to a metal with partly filled d bands.", "r²SCAN": -1.66, "HSE06": -1.66, "rev-vdW-DF2": -1.53}], "agreement": {"margin": 0.1, "all methods": {"on_each_member's_sign": {"agree": 13, "disagree": 0}, "on_each_pair's_order": {"agree": 61, "disagree": 0, "too_close_to_tell": 17}}, "rev-vdW-DF2 against HSE06": {"on_each_member's_sign": {"agree": 13, "disagree": 0}, "on_each_pair's_order": {"agree": 61, "disagree": 0, "too_close_to_tell": 17}, "mean_difference": 0.305, "mean_absolute_difference_as_percent_of_the_mean_size": 19.8, "mean_absolute_difference_in_changes_between_members_as_percent_of_their_mean_size": 5.9}, "r²SCAN against HSE06": {"on_each_member's_sign": {"agree": 11, "disagree": 0}, "on_each_pair's_order": {"agree": 39, "disagree": 0, "too_close_to_tell": 16}, "mean_difference": 0.105, "mean_absolute_difference_as_percent_of_the_mean_size": 6.2, "mean_absolute_difference_in_changes_between_members_as_percent_of_their_mean_size": 3.1}, "r²SCAN+rVV10 against HSE06": {"on_each_member's_sign": {"agree": 2, "disagree": 0}, "on_each_pair's_order": {"agree": 0, "disagree": 0, "too_close_to_tell": 1}, "mean_difference": 0.135, "mean_absolute_difference_as_percent_of_the_mean_size": 16.9, "mean_absolute_difference_in_changes_between_members_as_percent_of_their_mean_size": null}}}]}